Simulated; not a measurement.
{"formula": "Mn2Ru(CN)6", "space_group": "P-31m", "property": "orbital make-up of the electronic states", "method": {"name": "r²SCAN, with Löwdin's projections of the states", "program": "our DFT code", "known_error": "In our tests on 61 crystals, our DFT code and VASP agreed within 0.05 eV on a centre and 1 point on a share nine times in ten, but another choice of orbitals often changes a share by 10 to 60% of itself, and typically moves a centre by 0.1 eV, or by 0.3 for an early metal's d and 0.7 for a metal's p."}, "notes": ["Our DFT code projects the states on free atoms' orbitals, made orthogonal by Löwdin's method, and our own script averages over energy, so counts and shares are approximate.", "A shell's centre is the mean energy of the middle 80% of its filled states, over all its element's atoms, and its marks are the means around their 10% and 90% points. Its count includes its share of the bonds, so a formally empty shell has one too.", "What a shell has below the lowest energy that is counted, as in the 2s bands of N, O and F, is left out, so its count can be short.", "Energies are from the valence-band top, and states are counted down to −12 eV. A shell may have gaps between its marks, so its centre is a mean and needn't be a level. Weight in a distant band can pull a mark far out, and the centre too.", "The shares of the highest filled and the lowest empty state are means over any states that are degenerate with them. Those within 0.3 eV can differ, since a flatter band nearby can outweigh that state.", "The rest of the states lies in shells that aren't named, such as most elements' outer s, or in no orbital, as between the atoms. Most metals' empty p shells aren't projected on, so their neighbours' counts and shares take in part of that weight.", "The remaining notes are on the crystal's structure and ground state.", "r²SCAN can choose the wrong magnetic order, or give one to a crystal that really has none."], "caution": "The crystal's structure or ground state is in some doubt; see the notes after the results.", "values": {"filled_shells": {"Mn 3d": {"electrons_per_atom": 5.2, "centre_eV": -1.99, "lower_mark_eV": -4.9, "upper_mark_eV": -0.3}, "Ru 4d": {"electrons_per_atom": 7.0, "centre_eV": -2.89, "lower_mark_eV": -7.3, "upper_mark_eV": -0.6}, "C 2p": {"electrons_per_atom": 2.4, "centre_eV": -4.32, "lower_mark_eV": -6.8, "upper_mark_eV": -2.5}, "N 2p": {"electrons_per_atom": 3.8, "centre_eV": -4.35, "lower_mark_eV": -7.2, "upper_mark_eV": -1.9}}, "shares_within_0.3_eV_of_the_valence_band_top_percent": {"Mn 3d": 44, "Ru 4d": 23, "N 2p": 20, "C 2p": 7, "the rest": 6}, "shares_within_0.3_eV_of_the_conduction_band_bottom_percent": {"Mn 3d": 51, "C 2p": 30, "N 2p": 8, "Ru 4d": 1, "the rest": 10}, "shares_of_the_highest_filled_state_percent": {"Mn 3d": 40, "Ru 4d": 30, "N 2p": 20, "C 2p": 5, "the rest": 4}, "shares_of_the_lowest_empty_state_percent": {"Mn 3d": 40, "C 2p": 38, "N 2p": 9, "the rest": 13}}, "structure": {"cell": {"a": 6.022, "c": 6.742}, "sites": [["Mn", "2c", "1/3", "2/3", 0], ["Ru", "1b", 0, 0, 0.5], ["C", "6k", 0.2577, 0, 0.3133], ["N", "6k", 0.3885, 0, 0.1842]], "relaxed_in": "r²SCAN", "starting_structure": "a calculated one from the Open Quantum Materials Database"}, "ground_state": {"method": "r²SCAN", "program": "our DFT code", "energy_above_hull_meV_per_atom": 149, "magnetic_order": "antiferromagnetic"}, "notes_on_the_results": {"notes": ["The remaining notes are on the crystal's structure and ground state.", "Without a U, the gap in r²SCAN of a compound with moments on an open d shell can be several times too narrow."]}, "run_times": {"this_property": ["Our DFT code, r²SCAN single point with density of states (30 atoms, 75 k-points, 605-point k-mesh for the density of states, spin-polarised): 33 s on 16 vCPUs (AMD EPYC)."]}}